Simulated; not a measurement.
{"formula": "Li2ZnSnSe4", "space_group": "Pc", "property": "relaxed structure and ground state", "method": {"name": "RPBE", "program": "dft", "in_general": "The crystal is relaxed with density functional theory in a plane-wave PAW code, using RPBE, a GGA functional, with spin. DFT starts from a learned potential's guess (PET-MAD or PET-OMat) where that lies near the starting structure, and from the starting structure too where the guess goes far. A few collinear magnetic orders are tried wherever a moment survives, and the relaxation keeps the starting symmetry unless such an order lowers it. All this is at 0 K, for perfectly ordered crystals, without zero-point energy, spin–orbit coupling, a Hubbard U or long-range dispersion forces."}, "values": {"volume_Å3_per_atom": 26.78, "density_g_per_cm3": 3.98, "formation_energy_eV_per_atom": -0.794, "band_gap_eV": 1.59, "least_direct_gap_eV": 1.59, "magnetic_order": "none"}, "structure": {"cell": {"a": 6.895, "b": 7.246, "c": 10.999, "beta": 128.75}, "sites": [["Li", "2a", 0, 0.1575, 0], ["Li", "2a", 0.2524, 0.3358, 0.7542], ["Zn", "2a", 0.747, 0.3238, 0.2499], ["Sn", "2a", 0.499, 0.1738, 0.5022], ["Se", "2a", 0.1177, 0.1833, 0.4973], ["Se", "2a", 0.3828, 0.3269, 0.2522], ["Se", "2a", 0.6253, 0.1647, 0.0078], ["Se", "2a", 0.8654, 0.3455, 0.749]], "relaxed_in": "RPBE", "starting_structure": "a measured one from the Crystallography Open Database", "before_relaxation": {"space_group": "Pc", "cell": {"a": 6.685, "b": 7.03, "c": 10.671, "beta": 128.74}, "sites": [["Li", "2a", 0, 0.159, 0], ["Li", "2a", 0.262, 0.3307, 0.766], ["Zn", "2a", 0.7396, 0.3249, 0.248], ["Sn", "2a", 0.4905, 0.1733, 0.4991], ["Se", "2a", 0.1115, 0.1819, 0.4969], ["Se", "2a", 0.3713, 0.329, 0.2493], ["Se", "2a", 0.6181, 0.165, 0.0036], ["Se", "2a", 0.8616, 0.343, 0.7473]]}}, "measured": ["Measured at an unlisted temperature: a = 6.685 Å, b = 7.030 Å, c = 10.671 Å and β = 128.74° (Zhang et al., Dalton Transactions, 2015; COD 7035178). The relaxed volume is 9.6% larger. In the measured cell, the relaxed fractional coordinates put every atom within 0.11 Å of its measured place."], "notes_on_the_results": {"notes": ["Relaxed Li₂ZnSnSe₄: space group Pc, 16 atoms in the primitive cell, 26.78 Å³ per atom, 3.98 g/cm³", "Neighbours: Li1 and Li2 have 4 Se at 2.60 to 2.67 Å [LiSe₄ tetrahedron, angles 106 to 113°]. Zn has 4 Se (1 at 2.50, 1 at 2.52 and 2 at 2.53 Å) [ZnSe₄ tetrahedron, angles 106 to 114°]. Sn has 4 Se (1 at 2.58, 2 at 2.59 and 1 at 2.60 Å) [SnSe₄ tetrahedron]. Se1, Se2, Se3 and Se4 have 1 Zn at 2.50 to 2.53 Å, 1 Sn at 2.58 to 2.60 Å and 2 Li at 2.60 to 2.67 Å.", "Formation energy: −0.794 eV per atom, from bcc Li (space group Im-3m), hcp Zn (space group P6_3/mmc), grey Sn (space group Fd-3m) and trigonal Se (space group P3_121).", "Magnetism: no moments survive from a start with parallel spins.", "Band gap (RPBE): 1.59 eV, direct, at Γ."]}, "run_times": {"this_calculation": ["RPBE single point, 2 runs (16 atoms): 32 s (36 k-points, spin-polarised) and 32 s (96 k-points) on 4 vCPUs (AMD EPYC).", "RPBE relaxation (16 atoms, 36 k-points, 6 steps): 7 s on 16 vCPUs (AMD EPYC).", "RPBE single point with band energies (16 atoms, 24 k-points, bands at 69 k-points): 14 s on 16 vCPUs (AMD EPYC).", "RPBE single point with band energies (16 atoms, 24 k-points, bands at 5 k-points): 28 s on 4 vCPUs (Intel Xeon).", "Together these used 12 vCPU-minutes."]}}